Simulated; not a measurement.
{"formula": "SrFeTi(PO4)3", "space_group": "R3c", "property": "band gap and magnetic moments under pressure", "method": {"name": "r²SCAN+U (U = 2.5 eV on Fe and 1.4 eV on Ti), from cells of slightly less and more volume with the shape and atoms relaxed, at 0 K", "program": "dft", "known_error": "In our tests of r²SCAN on nine mostly stiff crystals without moments, the gap's dE/d ln V was on average 1.0 eV from the measured one and its dE/dP 7 meV per GPa, though a soft crystal's error per GPa can be many times that, and those tests say nothing of a magnet's slopes."}, "notes": ["The remaining notes are on the crystal's structure and ground state.", "In our tests on oxides, the gap in r²SCAN with a U missed measured ones by 0.5 eV on average, and was about as often too wide as too narrow.", "r²SCAN+U can choose the wrong magnetic order, or give one to a crystal that really has none."], "structure": {"cell": {"a": 8.515, "c": 22.605}, "sites": [["Sr", "6a", 0, 0, 0.0006], ["Fe", "6a", 0, 0, 0.1483], ["Ti", "6a", 0, 0, 0.3493], ["P", "18b", -0.0011, 0.2881, 0.2478], ["O", "18b", 0.0386, 0.1935, 0.908], ["O", "18b", 0.0365, 0.2111, 0.1927], ["O", "18b", 0.1616, 0.4649, 0.9706], ["O", "18b", 0.1578, 0.4798, 0.2557]], "relaxed_in": "r²SCAN+U (U = 2.5 eV on Fe and 1.4 eV on Ti)", "starting_structure": "a calculated one from the Materials Project"}, "values": {"gap_slope_with_pressure_meV_per_GPa": 44.1, "gap_slope_with_log_volume_eV": -5.38, "least_direct_gap_slope_with_log_volume_eV": -5.47, "log_moment_slope_with_log_volume": 0.02, "hydrostatic_bulk_modulus_GPa": 122}, "ground_state": {"method": "r²SCAN+U", "program": "dft", "energy_above_hull_meV_per_atom": 4, "band_gap_eV": 2.89, "magnetic_order": "antiferromagnetic"}, "notes_on_the_results": {"notes": ["With 2% less and more volume (steps of 0.02 in ln V), and the shape and atoms relaxed, in the same magnetic order, the pressure changes by +2.45 and −2.43 GPa, which is a bulk modulus of 122 GPa. Each 1% of volume changes a by 0.40% and c by 0.20%.", "The r²SCAN+U gap changes by +110 meV when squeezed and by −105 meV when stretched, so dE/d ln V is −5.38 eV and dE/dP is 44.1 meV per GPa.", "The least direct gap changes by +114 meV when squeezed and by −105 meV when stretched, so its dE/d ln V is −5.47 eV and its dE/dP is 44.8 meV per GPa.", "The integral of the spin density's size, which is 0.27 μB per atom, changes by −0.03% when squeezed and by +0.04% when stretched, so d ln m/d ln V is 0.02."]}, "run_times": {"this_property": ["r²SCAN+U relaxation in a fixed cell, 7 runs (36 atoms, 108 k-points, spin-polarised): from 68 s (4 steps) to 2.2 min (7 steps) on 16 vCPUs (AMD EPYC), summing to 13 min.", "r²SCAN+U single point with band energies, 3 runs (36 atoms, 108 k-points, spin-polarised): from 55 s to 63 s (both of those: bands at 33 k-points) on 16 vCPUs (AMD EPYC), summing to 3.0 min.", "Together these used 4.1 vCPU-hours."]}}